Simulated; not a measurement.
{"formula": "Ba2Ni3N2", "space_group": "Aea2", "property": "magnetic moments under pressure", "method": {"name": "r²SCAN, from cells of slightly less and more volume with the shape and atoms relaxed, at 0 K", "program": "dft", "known_error": "In our tests of r²SCAN on three strongly magnetic metals, the net moment's fall with pressure was within 12% of the measured one in two of them, but three times too small in YFe₂, and in 29 crystals whose d ln m/d ln V was 1 or more, another meta-GGA found no magnetic order in half, and typically differed by a factor of two in the rest."}, "caution": "Some of these results are doubtful; see the notes after them.", "structure": {"cell": {"a": 7.375, "b": 10.341, "c": 7.072}, "sites": [["Ba", "8b", 0.0904, 0.1687, 0], ["Ni", "4a", 0, 0, 0.4884], ["Ni", "8b", 0.2477, 0.4255, 0.7502], ["N", "8b", 0.2292, 0.4275, 0.0007]], "relaxed_in": "r²SCAN", "starting_structure": "a calculated one from the Materials Project"}, "values": {"log_moment_slope_with_log_volume": null, "hydrostatic_bulk_modulus_GPa": 72.9}, "ground_state": {"method": "r²SCAN", "program": "dft", "energy_above_hull_meV_per_atom": 18, "magnetic_order": "ferromagnetic", "kind_of_order_is_decided_in_this_method": false}, "notes_on_the_results": {"notes": ["With 2% less and more volume (steps of 0.02 in ln V), and the shape and atoms relaxed, in the same magnetic order, the pressure changes by +1.52 and −1.40 GPa, which is a bulk modulus of 72.9 GPa. Each 1% of volume changes a by 0.42%, b by 0.46% and c by 0.12%.", "The integral of the spin density's size, which is 0.22 μB per atom, changes by +1.99% when squeezed and by −1.06% when stretched. Those make no single slope, as where the spin state changes. The squeezed side alone gives a d ln m/d ln V of −0.99 and the stretched side −0.53, and neither counts as a result.", "The remaining notes are on the crystal's structure and ground state.", "The magnetic order is undecided, since the lowest states are too close to rank with confidence. DFT often gives a metal weak moments that the real one lacks, so this one's may not be real.", "Without a U, r²SCAN may turn an insulating nitride with moments into a metal: in our tests HSE06 opened a gap of over 0.3 eV in 12 of 40 such metals."]}, "run_times": {"this_property": ["r²SCAN relaxation in a fixed cell, 6 runs (14 atoms, 360 k-points, spin-polarised): from 70 s (1 step) to 5.0 min (8 steps) on 16 vCPUs (Intel Xeon), summing to 19 min."]}}